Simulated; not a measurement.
{"formula": "Hg3SiS2F6", "space_group": "P-3m1", "property": "Bader charges", "method": {"name": "r²SCAN+rVV10, with Bader's analysis of the density", "program": "our DFT code", "known_error": "In our tests on over 100 crystals, our DFT code's and VASP's mean charges of an element differed by 0.01 e in the median, and by about 0.3 e at most, in perchlorates, where our DFT code's match a calculation with all the electrons."}, "notes": ["A Bader charge is not an oxidation state: in a salt it's usually smaller, and in an alloy it also counts how the atoms share the space.", "Our own script averages the atoms' charges, and gives any maximum of the density on a bond between two like atoms of a non-metal or metalloid to those atoms.", "The values leave out spin–orbit coupling.", "The remaining notes are on the crystal's structure and ground state.", "The gap of a halide in r²SCAN+rVV10 is typically 25 to 35% too narrow, by our tests."], "caution": "The crystal's structure or ground state is in some doubt; see the notes after the results.", "values": {"mean_charges_e": {"Hg": 0.78, "Si": 3.41, "S": -0.28, "F": -0.86}, "mean_basin_volumes_Å3": {"Hg": 24.9, "Si": 2.3, "S": 23.0, "F": 13.4}}, "structure": {"cell": {"a": 7.291, "c": 4.421}, "sites": [["Hg", "3e", 0.5, 0, 0], ["Si", "1b", 0, 0, 0.5], ["S", "2d", "1/3", "2/3", 0.241], ["F", "6i", 0.1104, 0.8896, 0.282]], "relaxed_in": "r²SCAN+rVV10", "starting_structure": "a calculated one from the Materials Project"}, "ground_state": {"method": "r²SCAN+rVV10", "program": "our DFT code", "energy_above_hull_meV_per_atom": 53, "magnetic_order": "none"}, "notes_on_the_results": {"notes": ["The remaining notes are on the crystal's structure and ground state.", "The crystal lies 53 meV per atom above another structure of this formula, one from Alexandria in space group C2/m."]}, "run_times": {"this_property": ["Our DFT code, r²SCAN+rVV10 single point with Bader charges (12 atoms, 243 k-points): 18 s on 4 vCPUs (AMD EPYC)."]}}